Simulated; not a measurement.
{"formula": "Mg4MnTe4S", "space_group": "I-4", "property": "electronic permittivity and Born charges", "method": {"name": "HSE06 perturbation theory, with the ions held, on the structure from r²SCAN+rVV10, in its magnetic order", "program": "dft", "known_error": "In our tests of HSE06 on 15 magnetic insulators, beside four in which it gave no value or didn't finish, the electronic permittivity was typically 6% from the measured one, and no crystal's mean error was much over 10%, except in two compounds of Eu, whose values were 20 and 51% too high."}, "notes": ["The indices and the reflectance, at normal incidence, hold well below the gap and above the vibrations, and the polarisability is by Clausius and Mossotti's relation. A single permittivity is a mean over directions, and the single index and the reflectance follow from the mean electronic permittivity. The principal indices are listed lowest first, and the birefringence is their spread.", "Tensors have x along a and y in the plane of a and b, and a Born tensor is that of the atom at its site's listed position, with a row for each direction of the field.", "The structure's stability wasn't tested in HSE06.", "The values leave out spin–orbit coupling.", "The remaining notes are on the crystal's structure and ground state.", "Without a U, the gap in r²SCAN+rVV10 of a compound with moments on an open d shell can be several times too narrow.", "With spin–orbit coupling a gap in r²SCAN+rVV10 is usually too narrow, so it needn't be nearer the real one than the gap without.", "r²SCAN+rVV10 can choose the wrong magnetic order, or give one to a crystal that really has none."], "caution": "Some of these results are doubtful; see the notes after them.", "values": {"electronic_permittivity": 5.01, "refractive_index": 2.24, "principal_refractive_indices": [2.237, 2.24, 2.24], "birefringence": 0.002, "reflectance_below_the_gap": 0.146, "electronic_polarisability_Å3_per_formula_unit": 41.6, "electronic_permittivity_tensor": [[5.02, 0, 0], [0, 5.02, 0], [0, 0, 5.01]], "born_charges_e": [{"site": "Mg", "mean": 1.97, "tensor": [[1.96, 0.06, 0.05], [0.06, 1.98, 0.04], [-0.09, 0.02, 1.98]]}, {"site": "Mn", "mean": 1.74, "tensor": [[1.74, -0.02, 0], [0.02, 1.74, 0], [0, 0, 1.73]]}, {"site": "Te", "mean": -1.83, "tensor": [[-1.75, 0.04, -0.03], [0.04, -1.9, -0.08], [0.06, -0.07, -1.85]]}, {"site": "S", "mean": -2.29, "tensor": [[-2.3, 0.01, 0], [-0.01, -2.3, 0], [0, 0, -2.26]]}]}, "structure": {"cell": {"a": 9.867, "c": 6.258}, "sites": [["Mg", "8g", 0.0913, 0.3147, 0.4736], ["Mn", "2a", 0, 0, 0], ["Te", "8g", 0.0997, 0.7963, 0.7529], ["S", "2c", 0, 0.5, 0.25]], "relaxed_in": "r²SCAN+rVV10", "starting_structure": "a calculated one, made by putting other elements into a structure from the Materials Project or the Crystallography Open Database and relaxing it with the learned potential PET-OMat"}, "ground_state": {"method": "r²SCAN+rVV10", "program": "dft", "energy_above_hull_meV_per_atom": 36, "magnetic_order": "antiferromagnetic"}, "notes_on_the_results": {"notes": ["Those differ slightly, which adds to the error of any difference between the runs, and can by itself fail a check.", "The field's k-mesh was a little too coarse. So HSE06's response is corrected by half of the change that PBEsol+U shows from that mesh to a converged one, since HSE06's electronic permittivity changed by about that share in our tests. Uncorrected, the mean electronic permittivity is 4.87."]}, "run_times": {"this_property": ["HSE06 single point (20 atoms, 8 k-points, spin-polarised): 43 s on 16 vCPUs (AMD EPYC).", "HSE06 DFPT permittivity and Born charges with their ground state (20 atoms, 8 k-points, spin-polarised): 26 min on 32 vCPUs (AMD EPYC).", "PBEsol+U single point, 2 runs (20 atoms, spin-polarised): 16 s (16 k-points) and 23 s (72 k-points) on 4 vCPUs.", "PBEsol+U single point with band energies, 2 runs (20 atoms, 72 k-points, spin-polarised): 26 s (bands at 3 k-points) and 2.3 min (bands at 38 k-points) on 4 vCPUs.", "PBEsol+U DFPT permittivity and Born charges with their ground state (20 atoms, 8 k-points, spin-polarised): 17 min on 4 vCPUs (Intel Xeon Platinum 8259CL).", "PBEsol+U DFPT permittivity and Born charges with their ground state (20 atoms, 24 k-points, further k-points of its own for the field's response, spin-polarised): 92 s on 4 vCPUs (Intel Xeon 6975P-C).", "Together these used 15 vCPU-hours."]}}